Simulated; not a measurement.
{"property": "adsorption energy", "adsorbate": "OH", "adsorbate_name": "hydroxyl radical", "adsorbate_formula": "HO", "surface": "bare W(110)", "series": ["Adsorption of OHx on bare W(110), changing the number of H", "Adsorption of the radicals CH3, NH2, OH and F on bare W(110), changing the element", "Adsorption of OH on the close-packed faces of bare metals, changing the metal", "Adsorption of OH on the metals, nitrides and oxides that meet in selective deposition, changing the surface"], "definition": "The energy of the slab with one adsorbate, less those of the relaxed clean slab and the free adsorbate, so that a negative one means binding. It has no zero-point, thermal or spin–orbit term.", "method": "Plane-wave PAW DFT, with a dipole correction and Gaussian smearing of 0.2 eV, extrapolated to none. r²SCAN+rVV10 relaxed the slabs at a cutoff of 570 eV with a Γ-centred 3×3 mesh. rev-vdW-DF2, vdW-DF2 and RPBE each relaxed the lowest structure and its references again, with no search of its own (so a looser form may be lower in it) and with the slab scaled to its own lattice, at 510 eV (570 for vdW-DF2). The free adsorbate is in a box, at Γ with 0.01 eV of smearing. The DFT code's cutoffs are the middle of a smooth edge, and its single points have its search for lower electronic states. The slab's runs have no spin, and that with the adsorbate was tested for a magnetic state.", "slab": "The slab was cut from the bulk crystal, with 4 atomic layers. The lowest 2 are held at the bulk's places. Its cell has 64 W, and one adsorbate on one side, which is 0.88 per nm².", "search": "The learned potential PET-MAD with D3 and another learned potential proposed poses from 208 starts and 24 further moves. DFT took a few steps in 10 trials, and went on to relax 2. The search was for the whole molecule, and didn't look for its reactions, whose products may lie much lower. Starts were put in contact, so a barrier may lie between the gas and a structure here.", "known_errors": "Against 21 measured energies of atoms, CH₃, CO and NO on late transition metals, most at a higher coverage than ours, r²SCAN+rVV10 failed our check. It missed them by 0.55 eV on average (23% of their mean), always binding too strongly, and changes between like cases by 0.14 eV (38%). The other methods' errors in the energies were 20% in rev-vdW-DF2, 8% in vdW-DF2 and 8% in RPBE. For CO and NO alone r²SCAN+rVV10's error was 51%, and it put CO on another site on 4 of 5 metals where it is measured on top. Against the RPA on its own structures, on Cu, Ru, Mo and TiN, r²SCAN+rVV10 bound molecules more strongly by 0.42 eV on average (44%, in 38 cases), and atoms and radicals by 0.45 eV (12%, in 17). rev-vdW-DF2 did so by 21% and 13%. In 70 random cases, two searches that were at least as thorough as this one differed by over 0.05 eV in five (by up to 1.2 eV, or about 50%), and in a sixth only one of them found a minimum with the molecule whole. So a lower structure is missed in a few per cent or more. In 25 cases, 1.3 to 2 times the area moved the energy by 0.02 eV on average (1%), and 0.19 at most. On ten metallic faces two more held layers moved CO's and O's energies by 0.06 eV on average (2%), and by 0.13 at most.", "adsorption_energy_eV": {"r²SCAN+rVV10": -4.42, "rev-vdW-DF2": -4.4, "vdW-DF2": -3.94, "RPBE": -3.75}, "agreement": "The 4 functionals agree on the sign. They span 0.67 eV, or 15% of r²SCAN+rVV10's value.", "in_r²SCAN+rVV10": {"geometry": {"about": "A bond here is a distance within 0.4 Å of the sum of two covalent radii, or 0.3 Å with H.", "binding": "Its O is bonded to 3 W of the surface, in a hollow with no atom of the next layer beneath it.", "bonds_to_the_surface": {"adsorbate O to surface W": {"ang": [2.13, 2.23, 2.23], "bond_index_ICOBI": [0.37, 0.28, 0.28]}}, "height_of_its_lowest_O_over_the_outermost_W_ang": 1.41, "its_most_changed_bonds_free_and_adsorbed_ang": {"O–H": [[0.973, 0.964]]}, "largest_move_in_the_slab_but_for_H_ang": {"W": 0.08}, "shortest_distance_to_its_periodic_images_ang": 10.92}, "parts_of_the_energy_eV": {"straining_the_slab": 0.12, "straining_the_adsorbate": 0.01, "joining_the_two_in_those_shapes": -4.55}, "rVV10's_term_within_the_whole_eV": -0.15, "bader_charges_e": {"net_on_the_adsorbate's_atoms": -0.67, "at_its_closest_bonds_before_and_after": {"adsorbate O": [-0.56, -1.29], "surface W": [-0.06, 0.2]}}, "dipole_of_the_free_adsorbate_debye": 1.64, "work_function_clean_and_covered_eV": [4.99, 4.54], "d_band_centre_of_the_clean_site_from_the_fermi_level_eV": {"W": 0.0}, "moments_muB": {"free_adsorbate": 1.0, "clean_slab": 0.0, "slab_with_the_adsorbate": 0.0, "of_which_on_the_adsorbate_by_hirshfeld": 0.0}, "vibrations": {"about": "Harmonic and unscaled. The slab is fixed. Modes against the surface are rough, and those under 100 cm⁻¹ aren't listed.", "free_per_cm": [3716], "adsorbed_per_cm": [3759, 617, 568, 440, 274, 245], "change_of_zero_point_energy_on_adsorption_eV": 0.14}, "other_relaxed_structures": [{"binding": "Its O is bonded to 2 W of the surface.", "closest_bonds": ["adsorbate O to surface W, 2.12 Å", "adsorbate O to surface W, 2.13 Å"], "energy_from_the_same_zero_eV": -4.26}], "structure": {"about": "In Å, from the slab's nearest atom, with z along the outward normal.", "cell_ang": [[10.951, 0.0, 0.0], [-3.65, 10.325, 0.0], [0.0, 0.0, 24.0]], "adsorbate": ["O 1.31 -0.92 1.40", "H 1.24 -0.87 2.36"], "nearest_atoms_of_the_slab": ["W 0.00 0.00 0.00", "W 0.99 -2.65 0.02", "W 2.83 -0.04 0.02", "W 3.77 -2.67 -0.02", "W 1.88 -1.33 -2.16", "W -1.78 -2.63 -0.03", "W 1.89 2.55 -0.03", "W -0.85 -1.33 -2.17", "W 0.97 1.25 -2.17", "W -0.84 2.53 -0.02"]}}, "as_the_other_functionals_relaxed_it": {"rev-vdW-DF2": {"lattice_longer_by_percent": 0.3, "bond_from_its_O_to_W_ang": 2.13}, "vdW-DF2": {"lattice_longer_by_percent": 2.7, "bond_from_its_O_to_W_ang": 2.18}, "RPBE": {"lattice_longer_by_percent": 1.1, "bond_from_its_O_to_W_ang": 2.15}}, "orbital_levels_from_the_vacuum_eV": {"about": "An empty level within 1.2 eV of the vacuum is left out.", "r²SCAN+rVV10": {"free_adsorbate": {"highest_filled": -7.69, "lowest_empty": -5.34}}}, "runs_below": "They are those on the slab with its adsorbate, and any that ran out of memory. The references' had like inputs, and are left out with their warnings. The first steps were stopped after six on purpose, which the DFT code can call a failure.", "run_times": ["relaxations with a learned potential, and not DFT (66 atoms): 16 s on one shared H100.", "search for poses with the learned potential PET-MAD-S 1.6.0 and D3 (66 atoms): 546 s on 16 vCPUs (AMD EPYC).", "r²SCAN+rVV10 first steps from several poses in the DFT code, 3 runs (66 atoms): 814 to 1,404 s each on 8 vCPUs (AMD EPYC).", "r²SCAN+rVV10 relaxation (66 atoms): 428 s on 8 vCPUs (AMD EPYC).", "r²SCAN+rVV10 forces at displaced structures, for vibrations, in the DFT code (66 atoms): 1,468 s on 8 vCPUs (AMD EPYC).", "r²SCAN+rVV10 single point (66 atoms): 944 s on 16 vCPUs (AMD EPYC).", "r²SCAN+rVV10 single point (66 atoms): 323 s on 8 vCPUs (AMD EPYC).", "rev-vdW-DF2 relaxation (66 atoms): 218 s on 8 vCPUs (AMD EPYC).", "rev-vdW-DF2 single point (66 atoms): 116 s on 8 vCPUs (AMD EPYC).", "vdW-DF2 relaxation (66 atoms): 238 s on 8 vCPUs (AMD EPYC).", "vdW-DF2 single point (66 atoms): 132 s on 8 vCPUs (AMD EPYC).", "RPBE relaxation (66 atoms): 266 s on 8 vCPUs (AMD EPYC).", "RPBE single point (66 atoms): 82 s on 8 vCPUs (AMD EPYC)."]}